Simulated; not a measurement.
{"material": "amorphous Nb₃₁Hf₃₀La₂₆Y₁₃ oxide", "family": "amorphous high-κ oxides", "design": {"base": "La", "second": "Nb", "second_percent": 31, "third": "Y", "third_percent": 13, "fourth": "Hf", "fourth_percent": 30, "nitrogen": 0}, "nominal_atomic_percent": {"Hf": 10.14, "La": 8.78, "Nb": 10.47, "O": 66.22, "Y": 4.39}, "method": "One cell of this glass, which learned potentials quenched from the melt and DFT then relaxed. One cell's values scatter about the glass's. Springs kept the hot anions from pairing. So fast a quench leaves more disorder than a real glass has, and the composition may really crystallise or unmix. VASP then calculated the cells in r²SCAN+rVV10 at one k-point, without spin. A cell counts as relaxed if no force is over 0.15 eV/Å. A learned potential proposes how the ions follow a strain or a field, and directions in which it slides are pinned. That can leave one cell's modulus a fifth too high. The moduli are Voigt's averages, an upper bound. Neighbours are counted within 1.32 times the cation's usual distance to its three nearest anions, and their means are over the cations. The mean bond length averages each kind of bond's median. The formation energy is from the elements' crystals and molecules, whose runs had their own cutoff and k-meshes, with no correction. The electrons' responses are plain r²SCAN's. The spectrum is of independent electrons on a finer mesh, with the empty bands raised by HSE06's shift. Tauc's line is fitted where α is 30,000 to 200,000 per cm, and no gap is given where it ends well below the cells' lowest transitions. The index is at 633 nm, from ε∞ in a finite field, with that spectrum's dispersion.", "check_against_measurements": {"summary": "Against measurements on dense films and bulk glasses of oxides and oxynitrides, this method's mean error, and its root-mean-square error in a change, were: density 1% low and 5% (45 cases); Young's modulus 18% low and 21% (29 cases); index 1% high and 3% (34 cases); dielectric constant κ 3% low and 37% (76 cases); Tauc gap 13% low and 23% (31 cases, and 1 with no value). Over amorphous materials of all sorts, they were 1% high and 2% for 50 bond lengths, and 1% high and 13% for 53 coordination numbers. No formation energy or thermal conductivity was compared.", "properties": {"density": {"bar": "met", "least_change_taken_as_resolved": "12%"}, "Young's modulus": {"bar": "missed, with an error in a change of 21% (23% among films), against a bar of 11% and 64% for predicting no change", "least_change_taken_as_resolved": "26%"}, "refractive index": {"bar": "missed, with an error in a change of 4.1% among films, against a bar of 3.5% and 19% for predicting no change", "least_change_taken_as_resolved": "7%"}, "dielectric constant κ": {"bar": "missed, with an error in a change of 37% (45% among films), against a bar of 15% and 90% for predicting no change", "least_change_taken_as_resolved": "57%"}, "Tauc gap": {"bar": "missed, with an error in a change of 23%, against a bar of 9% and 39% for predicting no change", "least_change_taken_as_resolved": "26%"}, "mean bond length": {"bar": "missed, with an error in a change of 2.7% among films, against a bar of 2% and 22% for predicting no change", "least_change_taken_as_resolved": "4%"}, "mean coordination number": {"bar": "missed, with an error in a change of 13% (15% among films), against a bar of 10% and 69% for predicting no change", "least_change_taken_as_resolved": "17%"}}}, "atoms_in_the_cell": {"Hf": 10, "La": 8, "Nb": 11, "O": 67, "Y": 5}, "density_g_per_cm3": 6.671, "youngs_modulus_gpa": 88.187, "mean_coordination": 6.618, "mean_bond_length_angstrom": 2.221, "formation_energy_ev_per_atom": -3.497, "bulk_modulus_gpa": 99.842, "shear_modulus_gpa": 32.594, "failures": [], "structure_from_the_learned_potential": {"cubic_cell_side_angstrom": 11.146, "positions_angstrom": {"Hf": [[5.998, 2.415, 4.174], [10.033, 7.506, 6.932], [5.044, 6.854, 10.758], [2.251, 4.229, 10.232], [7.656, 0.289, 6.745], [4.61, 2.521, 0.701], [4.382, 2.238, 8.423], [4.503, 10.138, 7.976], [9.678, 9.639, 9.287], [8.907, 8.74, 4.258]], "La": [[2.947, 7.571, 2.345], [2.232, 7.843, 9.125], [1.446, 0.669, 10.372], [8.376, 3.588, 1.918], [6.644, 7.559, 7.645], [6.171, 5.977, 3.626], [5.918, 10.145, 3.331], [10.078, 6.288, 10.182]], "Nb": [[7.755, 7.834, 1.203], [1.165, 9.521, 5.029], [10.709, 6.02, 2.354], [6.981, 4.16, 8.522], [3.182, 1.384, 5.233], [1.319, 4.78, 7.108], [3.826, 7.142, 5.571], [2.471, 0.067, 2.522], [7.193, 1.128, 10.23], [9.274, 0.746, 3.77], [9.951, 2.647, 9.317]], "O": [[0.019, 8.119, 8.502], [5.538, 3.461, 7.512], [5.617, 3.344, 2.24], [3.857, 9.858, 2.118], [0.413, 7.219, 0.786], [8.77, 7.79, 8.563], [4.07, 3.053, 4.933], [7.887, 4.84, 7.092], [0.393, 2.982, 10.265], [5.215, 8.614, 9.387], [10.548, 3.046, 7.562], [4.686, 8.228, 4.291], [1.386, 9.457, 2.896], [3.318, 2.436, 10.102], [10.601, 5.633, 6.867], [2.083, 7.894, 4.87], [5.9, 2.938, 10.147], [6.085, 5.654, 9.1], [5.023, 6.506, 1.559], [2.216, 1.791, 3.385], [0.947, 5.494, 9.259], [3.827, 8.476, 7.08], [4.652, 0.894, 3.666], [10.689, 8.346, 5.225], [3.859, 0.791, 7.045], [7.402, 3.924, 4.29], [9.991, 2.216, 2.995], [3.714, 5.802, 4.085], [9.385, 10.271, 7.36], [1.245, 10.093, 6.767], [9.265, 10.292, 2.678], [1.326, 5.744, 2.82], [2.73, 10.709, 4.572], [3.465, 8.131, 0.067], [8.682, 2.003, 10.99], [0.183, 9.874, 10.405], [7.478, 1.317, 3.208], [10.885, 10.96, 4.678], [2.443, 6.231, 7.001], [8.786, 4.216, 9.578], [7.112, 7.028, 10.834], [1.291, 4.254, 5.387], [6.052, 0.864, 0.594], [1.602, 1.755, 5.994], [3.411, 0.847, 0.92], [2.494, 3.578, 8.126], [9.886, 5.03, 3.732], [7.857, 1.919, 8.399], [7.873, 5.968, 1.892], [6.346, 9.965, 7.144], [9.152, 1.589, 5.655], [7.979, 10.421, 4.93], [6.351, 1.412, 5.839], [7.279, 8.113, 3.256], [5.436, 6.325, 6.059], [9.18, 8.537, 0.073], [3.048, 10.281, 9.428], [10.462, 0.786, 9.058], [3.532, 5.724, 10.028], [2.98, 3.825, 1.05], [8.306, 7.562, 5.817], [10.229, 4.852, 0.979], [9.789, 7.744, 2.639], [5.389, 0.551, 9.151], [6.391, 9.178, 1.1], [7.939, 10.635, 9.822], [0.953, 0.22, 1.401]], "Y": [[2.544, 4.041, 3.417], [9.308, 3.982, 5.613], [10.966, 0.751, 6.759], [4.647, 10.122, 0.016], [10.903, 9.343, 1.352]]}}, "structure_relaxed_by_dft": {"cubic_cell_side_angstrom": 11.06, "positions_angstrom": {"Hf": [[5.915, 2.482, 4.027], [9.916, 7.4, 6.847], [5.049, 6.804, 10.673], [2.228, 4.148, 10.343], [7.504, 0.31, 6.614], [4.528, 2.387, 1.047], [4.395, 2.28, 8.476], [4.385, 10.041, 7.905], [9.613, 9.585, 9.184], [8.925, 8.753, 4.2]], "La": [[3.013, 7.496, 2.399], [2.101, 7.782, 9.264], [1.467, 0.638, 10.228], [8.322, 3.573, 1.841], [6.566, 7.54, 7.572], [6.227, 6.012, 3.638], [5.751, 10.09, 3.516], [9.906, 6.219, 10.057]], "Nb": [[7.717, 7.874, 1.161], [1.214, 9.471, 4.991], [10.596, 6.012, 2.28], [6.908, 4.123, 8.377], [3.091, 1.369, 5.327], [1.262, 4.632, 7.193], [3.783, 6.933, 5.612], [2.464, 0.133, 2.467], [7.102, 1.099, 10.097], [9.185, 0.79, 3.676], [9.858, 2.575, 9.292]], "O": [[11.057, 8.104, 8.344], [5.566, 3.31, 7.297], [5.79, 3.538, 2.146], [3.87, 9.796, 2.166], [0.413, 7.16, 0.655], [8.679, 7.741, 8.478], [3.997, 2.985, 4.879], [7.887, 4.844, 7.0], [0.391, 2.896, 10.221], [5.175, 8.522, 9.349], [10.488, 2.973, 7.537], [4.709, 8.063, 4.302], [1.426, 9.468, 2.924], [3.444, 2.503, 10.239], [10.501, 5.554, 6.954], [2.133, 7.856, 4.866], [5.989, 2.901, 9.872], [5.981, 5.594, 8.996], [5.123, 6.545, 1.585], [2.05, 1.703, 3.52], [0.923, 5.365, 9.212], [3.838, 8.302, 7.059], [4.543, 1.311, 2.864], [10.686, 8.289, 5.22], [3.792, 0.828, 7.118], [7.333, 3.896, 4.32], [9.972, 2.305, 3.043], [3.665, 5.668, 4.086], [9.184, 10.228, 7.238], [1.341, 10.122, 6.7], [9.235, 10.288, 2.565], [1.283, 5.781, 2.825], [3.007, 10.639, 4.56], [3.454, 8.06, 0.138], [8.635, 1.94, 10.881], [0.283, 9.731, 10.263], [7.446, 1.393, 3.082], [10.78, 10.851, 4.642], [2.438, 6.028, 6.936], [8.693, 4.147, 9.491], [7.113, 6.985, 10.708], [1.019, 4.163, 5.431], [5.982, 0.906, 0.553], [1.572, 1.787, 6.134], [3.264, 0.686, 0.764], [2.511, 3.467, 8.2], [9.797, 5.082, 3.698], [7.81, 1.808, 8.213], [8.004, 6.019, 1.84], [6.231, 9.885, 7.047], [8.986, 1.606, 5.586], [7.942, 10.395, 4.817], [5.977, 0.992, 5.371], [7.276, 8.167, 3.206], [5.421, 6.171, 6.046], [9.139, 8.562, 0.024], [2.985, 10.108, 9.361], [10.35, 0.696, 8.994], [3.481, 5.639, 10.111], [2.861, 3.714, 1.284], [8.232, 7.546, 5.697], [10.222, 4.768, 0.922], [9.814, 7.784, 2.61], [5.312, 0.483, 9.111], [6.366, 9.178, 1.083], [7.83, 10.506, 9.712], [0.89, 0.274, 1.383]], "Y": [[2.318, 3.996, 3.526], [9.332, 3.949, 5.538], [10.787, 0.734, 6.706], [4.626, 10.033, 0.026], [10.883, 9.309, 1.301]]}}, "run_times": ["melt and quench on the learned potential PET-MAD-S 1.6 (with VASP's single points, to correct its pressure), 6 runs (100 to 103 atoms): 6,245 to 8,738 s each on 4 vCPUs (AMD EPYC, Intel Xeon).", "r²SCAN+rVV10 relaxation in VASP, 6 runs (100 to 103 atoms): 887 to 2,274 s each on 16 vCPUs (AMD EPYC, Intel Xeon).", "r²SCAN response to a field in VASP, 4 runs (100 to 103 atoms): 2,128 to 4,144 s each on 16 vCPUs (AMD EPYC, Intel Xeon).", "r²SCAN+rVV10 force constants in VASP, 4 runs (100 to 103 atoms): 639 to 1,722 s each on 16 vCPUs (AMD EPYC).", "r²SCAN+rVV10 elastic constants in VASP, 6 runs (100 to 103 atoms): 1,444 to 3,442 s each on 16 vCPUs (AMD EPYC, Intel Xeon).", "HSE06 levels in VASP, 4 runs (100 to 103 atoms): 380 to 704 s each on 16 vCPUs (AMD EPYC).", "r²SCAN optical spectrum in VASP, 4 runs (100 to 103 atoms): 746 to 1,537 s each on 16 vCPUs (AMD EPYC, Intel Xeon)."]}